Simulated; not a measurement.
{"formula": "Ba3Mn2V4O14F2", "space_group": "C2/m", "property": "dielectric response", "method": {"name": "r²SCAN+U (U = 1.7 eV on Mn and 1 eV on V) finite displacements for the vibrations and the Born charges, by forces and Berry phases, and HSE06 perturbation theory for the electronic permittivity, at 0 K, in its magnetic order and averaged over that order's domains", "program": "dft", "known_error": "In our tests of this method on magnetic insulators in which HSE06 gave a value, most of them with a U, the electronic permittivity was typically 5% from the measured one (12 crystals, whose mean errors reached 10%), and the static one typically 7% (15, many measured at room temperature, whose mean errors reached 21%)."}, "notes": ["Perturbation theory here doesn't take r²SCAN with spin, so the electronic permittivity is HSE06's, on the same structure.", "The indices and the reflectance, at normal incidence, hold well below the gap and above the vibrations, and the polarisability is by Clausius and Mossotti's relation. A single permittivity is a mean over directions, and the single index and the reflectance follow from the mean electronic permittivity. The principal indices are listed lowest first, and the birefringence is their spread.", "Tensors have x along a and y in the plane of a and b, and a Born tensor is that of the atom at its site's listed position, with a row for each direction of the field. An element's sites are numbered in the structure's order.", "The listed frequencies are harmonic, at Γ and transverse, with each degenerate set given once. Stability away from Γ wasn't calculated.", "The remaining notes are on the crystal's structure and ground state.", "In our tests on oxides of divalent Mn or Ni, the gap in r²SCAN with a U was mostly too narrow, by up to 1.8 eV.", "r²SCAN+U can choose the wrong magnetic order, or give one to a crystal that really has none."], "values": {"static_permittivity": 10.3, "electronic_permittivity": 3.44, "ionic_permittivity": 6.89, "refractive_index": 1.85, "principal_refractive_indices": [1.789, 1.858, 1.912], "birefringence": 0.123, "reflectance_below_the_gap": 0.09, "electronic_polarisability_Å3_per_formula_unit": 39.1, "static_permittivity_tensor": [[10.5, 0, 0.03], [0, 11.9, 0], [0.03, 0, 8.54]], "electronic_permittivity_tensor": [[3.37, 0, -0.12], [0, 3.66, 0], [-0.12, 0, 3.28]], "born_charges_e": [{"site": "Ba1", "mean": 2.83, "tensor": [[3.18, 0, 0.37], [0, 2.97, 0], [-0.19, 0, 2.35]]}, {"site": "Ba2", "mean": 2.85, "tensor": [[2.81, 0, -0.18], [0, 2.45, 0], [-0.11, 0, 3.3]]}, {"site": "Mn", "mean": 2.67, "tensor": [[2.27, 0, 0], [0, 3.36, 0], [0.21, 0, 2.38]]}, {"site": "V1", "mean": 3.37, "tensor": [[3.42, 0, -0.8], [0, 3.47, 0], [0.1, 0, 3.21]]}, {"site": "V2", "mean": 3.39, "tensor": [[3.55, 0, -0.03], [0, 3.53, 0], [-0.92, 0, 3.09]]}, {"site": "O1", "mean": -1.81, "tensor": [[-3.07, 0, -0.28], [0, -1.19, 0], [-0.31, 0, -1.17]]}, {"site": "O2", "mean": -1.76, "tensor": [[-2.82, 0, 1.11], [0, -0.61, 0], [1.03, 0, -1.85]]}, {"site": "O3", "mean": -1.68, "tensor": [[-1.25, 0, 0.66], [0, -0.98, 0], [0.99, 0, -2.81]]}, {"site": "O4", "mean": -1.78, "tensor": [[-1.44, -0.44, -0.2], [-0.6, -2.6, -0.91], [-0.12, -0.49, -1.29]]}, {"site": "O5", "mean": -1.72, "tensor": [[-1.09, -0.33, -0.08], [-0.63, -2.53, -0.8], [-0.2, -0.49, -1.55]]}, {"site": "F", "mean": -1.46, "tensor": [[-1.45, 0, -0.11], [0, -1.28, 0], [-0.25, 0, -1.65]]}], "infrared_active_frequencies_cm-1": [53, 76, 92, 98, 113, 116, 130, 130, 139, 144, 159, 174, 192, 196, 222, 230, 240, 241, 244, 274, 316, 316, 370, 373, 379, 390, 393, 413, 636, 691, 796, 821, 866, 881, 899, 918], "permittivity_that_each_adds": [0.52, 0.16, 0.97, 0.85, 0.15, 0.22, 0.04, 0.0, 0.71, 0.0, 0.61, 0.04, 0.17, 0.02, 0.05, 0.19, 0.04, 0.01, 0.79, 0.18, 0.01, 0.15, 0.08, 0.0, 0.0, 0.07, 0.06, 0.03, 0.03, 0.24, 0.08, 0.22, 0.04, 0.09, 0.05, 0.06], "other_optical_frequencies_cm-1": [68, 81, 87, 96, 110, 120, 128, 131, 138, 151, 191, 193, 203, 211, 218, 245, 251, 252, 258, 272, 352, 352, 358, 381, 395, 396, 406, 423, 644, 709, 799, 831, 866, 876, 893, 915], "highest_polar_longitudinal_frequency_cm-1": 962}, "structure": {"cell": {"a": 14.394, "b": 5.51, "c": 9.628, "beta": 107.06}, "sites": [["Ba", "2a", 0, 0, 0], ["Ba", "4i", 0.3941, 0, 0.6359], ["Mn", "4i", 0.1003, 0, 0.6603], ["V", "4i", 0.2376, 0, 0.2795], ["V", "4i", 0.3699, 0, 0.0892], ["O", "4i", 0.1208, 0, 0.2778], ["O", "4i", 0.2457, 0, 0.0964], ["O", "4i", 0.3869, 0, 0.925], ["O", "8j", 0.0729, 0.256, 0.8151], ["O", "8j", 0.2074, 0.2516, 0.6293], ["F", "4h", 0, 0.231, 0.5]], "relaxed_in": "r²SCAN+U (U = 1.7 eV on Mn and 1 eV on V)", "starting_structure": "a calculated one from the Open Quantum Materials Database"}, "ground_state": {"method": "r²SCAN+U", "program": "dft", "energy_above_hull_meV_per_atom": 0, "magnetic_order": "antiferromagnetic"}, "notes_on_the_results": {"notes": ["Of the 6.89 that the ions add to the mean permittivity, 0.97 comes from the vibration at 92 cm⁻¹ (kinetic energy 49% Ba, 26% O and 18% V), 0.85 from that at 98 cm⁻¹ (48% O, 29% Ba and 22% V) and 0.79 from that at 244 cm⁻¹ (60% Mn, 19% O and 19% F). The lowest vibration that adds 0.1 or more is at 53 cm⁻¹ (71% Ba and 20% O), and adds 0.52. The polar vibrations' mean frequency, weighted by what each adds and taken over inverse squares, is 113 cm⁻¹.", "The lowest optical vibration's kinetic energy is 71% Ba and 20% O, and the highest one's 73% O and 27% V.", "The structure's symmetry forbids piezoelectricity.", "For comparison, the crystal was relaxed again and calculated wholly in PBEsol, with a U of 3.9 eV on Mn and 2.4 eV on V. Its volume there is 1.4% smaller. Its gap on the k-mesh is then 3.00 eV. That gives a mean electronic permittivity of 3.84 and a static one of 12.2, with the lowest vibration at 41 cm⁻¹. That relaxation, and any run in PBEsol with phonons or Berry phases, count in this record's times, but not in its values."]}, "run_times": {"this_property": ["r²SCAN+U finite-difference Γ-point phonons with their ground state (50 atoms, 24 k-points, spin-polarised): 64 min on 16 vCPUs (AMD EPYC).", "r²SCAN+U single point with Berry-phase polarisation, 76 runs (50 atoms, 36 k-points, spin-polarised): 59 s to 4.2 min each on 16 vCPUs, summing to 1.7 h.", "HSE06 single point (50 atoms, 8 k-points, spin-polarised): 2.4 min on 16 vCPUs (AMD EPYC).", "HSE06 DFPT permittivity and Born charges with their ground state (50 atoms, 8 k-points, further k-points of its own for the field's response, spin-polarised): 21 min on 32 vCPUs (AMD EPYC).", "PBEsol+U single point, 2 runs (50 atoms, spin-polarised): 16 s (12 k-points) and 55 s (60 k-points) on 16 vCPUs.", "PBEsol+U relaxation (50 atoms, 12 k-points, spin-polarised, 6 steps): 36 s on 16 vCPUs (Intel Xeon).", "PBEsol+U single point with band energies, 3 runs (50 atoms, 60 k-points, spin-polarised): from 65 s (bands at 47 k-points) to 2.2 min (bands at 95 k-points) on 16 vCPUs, summing to 4.5 min.", "PBEsol+U DFPT Γ-point phonons, permittivity and Born charges with their ground state (50 atoms, 24 k-points, further k-points of its own for the field's response, spin-polarised): 32 min on 16 vCPUs (AMD EPYC).", "Together these used 67 vCPU-hours."]}}